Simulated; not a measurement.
{"formula": "Rb2NaScBr6", "space_group": "I4/m", "property": "effective masses", "method": {"name": "r²SCAN+rVV10 without spin–orbit coupling or phonons, as the bare bands' conductivity masses, averaged over each edge's carriers at 300 K", "program": "The DFT code and BoltzTraP2 26.3.1"}, "notes": ["A carrier's mass is the harmonic mean over directions.", "The distance to the next band is the least at one k-point, among the states within 0.1 eV of the edge.", "Coordinates of k are in the reciprocal axes of the conventional cell.", "The remaining notes are on the crystal's structure and ground state.", "The gap of a halide in r²SCAN+rVV10 is typically 25 to 35% too narrow, by our tests."], "caution": "Some of these results are doubtful; see the notes after them.", "values": {"electron_mass_mₑ": 4.8, "electron_masses_by_direction_mₑ": {"in the ab plane": 6.4, "along c": 3.2}, "electron_density_of_states_mass_mₑ": 10, "effective_density_of_conduction_states_at_300_K_per_cm3": 8.2e+20, "conduction_bottom_at": "zone-boundary point k = (0.5, 0.5, 0)", "distance_to_the_next_conduction_band_eV": 0.0, "hole_mass_mₑ": 2.1, "hole_masses_by_direction_mₑ": {"in the ab plane": 3.4, "along c": 1.2}, "hole_density_of_states_mass_mₑ": 7.2, "effective_density_of_valence_states_at_300_K_per_cm3": 4.9e+20, "valence_top_at": "near k = (0.25, 0.25, 0)", "distance_to_the_next_valence_band_eV": 0.0}, "structure": {"cell": {"a": 7.558, "c": 11.143}, "sites": [["Rb", "4d", 0, 0.5, 0.25], ["Na", "2a", 0, 0, 0], ["Sc", "2b", 0, 0, 0.5], ["Br", "4e", 0, 0, 0.2615], ["Br", "8h", 0.2049, 0.3146, 0]], "relaxed_in": "r²SCAN+rVV10", "starting_structure": "a calculated one from the Open Quantum Materials Database"}, "ground_state": {"method": "r²SCAN+rVV10", "program": "dft", "energy_above_hull_meV_per_atom": 0, "magnetic_order": "none"}, "notes_on_the_results": {"notes": ["The valence band comes within 0.02 eV of its top at the zone-boundary point k = (0.5, 0.5, 0) too.", "With spin–orbit coupling the valence top is at Γ, so the holes' masses may differ from these."], "on_the_method": {"known_error": "We have no test on bands as narrow as its electrons', whose masses depend strongly on the functional, and whose real carriers often hop as small polarons, while in our tests the holes' masses of nine semiconductors were 13% off HSE06's."}}, "run_times": {"this_property": ["r²SCAN+rVV10 single point with band energies, 2 runs (10 atoms, 3×3×3 k-mesh): 6 s (bands at 1 k-point) and 7 s (bands at 34 k-points) on 4 vCPUs (Intel Xeon).", "r²SCAN+rVV10 single point with band energies, 4 runs (10 atoms, 3×3×3 k-mesh): from 12 s (bands at 265 k-points) to 18 s (bands at 320 k-points) on 16 vCPUs (Intel Xeon), summing to 62 s.", "BoltzTraP2, band interpolation and Boltzmann transport (10 atoms, 9 bands, 496 irreducible k-points): 6 s on 4 vCPUs (Intel Xeon).", "Together these used 18 vCPU-minutes."]}}